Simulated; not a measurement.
{"formula": "Mg2TeSe", "space_group": "I-42d", "property": "point defect", "of": {"defect": "Se on Te's site"}, "method": {"name": "r²SCAN+rVV10 supercell at one k-point, searched from several starting structures in PBEsol, corrected for its size, and set against HSE06's band edges", "program": "VASP 6.6.1, with our DFT code for the band edges and the permittivity, and pydefect 0.10.1 for the correction", "known_error": "This sort of defect wasn't checked systematically, but donors' levels deeper than 0.1 eV were 0.4 eV from measured ones on average, and anion vacancies' 0.6 eV; formation energies were 0.5 eV off for Schottky and Frenkel pairs, nearly all in halides, and a like calculation of neutral oxygen vacancies was 0.8 eV off."}, "notes": ["Charges from +2 to −2 were calculated, in a supercell of 48 atoms whose images lie 11.6 Å apart. There, at one mean-value k-point, away from Γ, VASP relaxed 14 defect structures with PBEsol, and then, with r²SCAN+rVV10, the best at each charge that the defect held. A relaxation stops, often at its first step in the second functional, once it is predicted to gain under 4 meV more in the first or 8 meV in the second, and that gain is counted. One that runs out of steps may have up to 50 meV left. The size correction (after Kumagai and Oba) uses a static permittivity of 7.0 to 7.1 by axis.", "The band edges are HSE06's, by our DFT code, 3.3 eV apart. Aligned by the mean electrostatic potential, HSE06's valence-band top lies 0.29 eV below r²SCAN+rVV10's, and its conduction-band bottom 0.01 eV below r²SCAN+rVV10's, whose gap is 2.98 eV with the supercell's settings. These values leave out spin–orbit coupling, which narrows the ground state's gap by 0.17 eV. Unless it is said below, a deep level stays put while those edges move, so its depth changes by that edge's shift.", "An electron that might trap itself beside it wasn't sought. Only the nearest neighbours are listed, so longer bonds may be left out.", "The remaining notes are on the crystal's structure and ground state.", "The gap in r²SCAN+rVV10 is typically 20 to 30% too narrow, by our tests.", "With spin–orbit coupling a gap in r²SCAN+rVV10 is usually too narrow, so it needn't be nearer the real one than the gap without."], "caution": "Some of these results are doubtful; see the notes after them.", "structure": {"cell": {"a": 6.189, "c": 12.314}, "sites": [["Mg", "8d", 0.2773, 0.25, 0.125], ["Te", "4a", 0, 0, 0], ["Se", "4b", 0, 0, 0.5]], "relaxed_in": "r²SCAN+rVV10", "starting_structure": "a calculated one from the Alexandria database"}, "values": {"stable_charges": null, "transition_levels": null, "formation_energy_with_fermi_level_at_valence_band_top_eV": null, "formation_energy_with_fermi_level_in_mid_gap_eV": null}, "ground_state": {"method": "r²SCAN+rVV10", "program": "our DFT code", "energy_above_hull_meV_per_atom": 22, "magnetic_order": "none"}, "notes_on_the_results": {"notes": ["The defect's levels aren't settled, since at a charge of +2 the whole cell rearranged. Started from the same rearrangement, the perfect supercell gains nothing that matters in PBEsol, so the rearrangement is the defect's own, and reaches too far for this cell.", "The study goes on without counting those runs of the defect, so none of the numbers below is settled. That leaves no calculated state at a charge of +2, though one there may be stable. It may lie far lower, so any formation energy below may be far too high, and any charge beyond those that were calculated is a guess. As the Fermi level rises through the gap, the defect's charge goes from +1 to 0. (+1/0) lies 0.19 eV above the valence-band top and 3.08 eV below the conduction-band bottom: its hole traps itself on a pair of Te that were 4.39 Å apart. That comes from the closed shell's own orbital, counted from the band edge, which avoids the self-interaction that spreads such a carrier. This level moves with that edge, so HSE06's shift is no part of its depth. This study doesn't try the perfect crystal, which may trap a hole as deeply by itself.", "At a charge of 0, it has 4 Mg at 2.61 Å, where Te had 4 Mg at 2.78 Å. At a charge of +1 the defect has the trapped hole. It is shared by two Te, which close from 4.39 to 3.77 Å and hold 39% and 38% of its orbital.", "Formation energy, not settled: 0.13 eV with the Fermi level in mid-gap (−0.05 eV at the valence-band top and 0.13 eV at the conduction-band bottom), under the conditions of growth that favour the defect most, with chemical potentials, counted from the elements at 0 K, of −0.98 eV for Se and −0.09 eV for Te, in equilibrium with solid MgSe from the Materials Project and solid MgTe from the Materials Project. Where the energy is below zero, the defect would form until it had moved the Fermi level. These energies put the crystal 22 meV per atom above its competing phases of other formulas, which is within the functional's error, so it is taken as level with them, which narrows the chemical potentials' range or fixes them.", "At a charge of +1 the defect can capture an electron from the conduction-band bottom, which frees 3.08 eV. Its luminescence isn't settled, since its levels aren't, so these numbers are only for information. The atoms then move, by 6.8 amu^½ Å in mass-weighted distance, and give 0.66 eV to phonons, so the emission peaks at 2.43 eV. Of that relaxation, 0.12 eV is the correction for the cell's size, mostly for the ions' polarisation beyond it. The motion and its forces are only those within the cell. By the forces that set off that motion, the phonons' mean energy is 22 meV, and so the Huang–Rhys factor is 30. That makes the band 0.28 eV wide at half its height in the cold, and 0.45 eV at 300 K. The two states' parabolas cross 2.2 eV up, which is the classical barrier to capture without light. Any error in HSE06's gap passes into these energies.", "At a charge of +2 at least one starting structure didn't settle, or rearranged the whole cell, and is left out.", "These further numbers aren't settled. A state at a charge of +2 isn't counted, since the whole cell rearranged. If it is counted, then by r²SCAN+rVV10's own states, at +2 and 0, without the trapped one, the uncounted state at a charge of +2 misses being stable by 1.59 eV.", "The remaining notes are on the crystal's structure and ground state.", "An estimate puts this formula's other structure higher. It rests on a stored DFT result in our DFT code's r²SCAN, shifted by a fit to the scale of our DFT code's r²SCAN+rVV10. Only the shift depends on a structure that a learned potential relaxed."]}, "run_times": {"this_property": ["Our DFT code, r²SCAN single point, 2 runs (8 atoms): 7 s (36 k-points) and 9 s (144 k-points) on 4 vCPUs (AMD EPYC).", "Our DFT code, r²SCAN single point with band energies, 3 runs (8 atoms): from 10 s (36 k-points, bands at 9 k-points) to 12 s (36 k-points, bands at 49 k-points) on 4 vCPUs (AMD EPYC), summing to 33 s.", "Our DFT code, HSE06 single point with band energies (8 atoms, 3×3×3 k-mesh, bands at 2 k-points): 22 s on 16 vCPUs (AMD EPYC).", "Our DFT code, r²SCAN DFPT Γ-point phonons, permittivity and Born charges with their ground state (8 atoms, 36 k-points, further k-points of its own for the field's response): 87 s on 4 vCPUs (AMD EPYC).", "pydefect, finite-size charge corrections, 17 runs: 2 to 4 s each on 4 vCPUs (AMD EPYC), summing to 44 s.", "Its runs, timed or not, include those on the perfect crystal, and any on an element, but not those behind its hull of competing phases."]}}